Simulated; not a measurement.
{"formula": "Mn3B", "space_group": "Cmcm", "property": "relaxed structure and formation energy", "method": {"name": "r²SCAN", "program": "dft", "known_error": "On magnetic metals in our tests, it missed measured formation enthalpies by 0.08 eV per atom and volumes by 2% on average. Its competing phases and elements may have used one too. Put on one zero, their energies agreed within 0.13 meV per atom in nine of ten, but about one magnetic run in fifty ended in another state."}, "notes": ["A learned potential took the relaxation's first steps, and DFT finished it. No distortion of lower symmetry was looked for, except any that an order of spins or orbitals brings, so the crystal may be unstable against one.", "The hull is built from a list of measured and predicted phases of these elements, in the same method. Most of those were relaxed by a learned potential and then loosely by DFT, which in a few left the potential's cell as it was.", "In our tests the cohesive energies of 22 transition metals missed by 0.4 eV per atom on average, and a compound carries its elements' errors in proportion.", "The states at the Fermi level are averaged over about 0.1 eV.", "A label such as Mn1 counts that element's sites, in the structure's order.", "The formation energy is relative to antiferromagnetic δ-Mn (lower in r²SCAN than its usual form) and α-rhombohedral B.", "r²SCAN can give a metal moments that are too large, or that the real one lacks, and can choose the wrong order."], "caution": "Some of these results are doubtful; see the notes after them.", "values": {"formation_energy_eV_per_atom": -0.216, "energy_above_hull_meV_per_atom": 18, "cohesive_energy_eV_per_atom": 4.19, "band_gap_eV": 0.0, "states_at_fermi_level_per_eV_per_atom": 0.23, "unenhanced_sommerfeld_coefficient_mJ_per_K2_per_mol_of_atoms": 0.54, "density_g_per_cm3": 6.77, "volume_Å3_per_atom": 10.76, "magnetic_order": "antiferromagnetic", "kind_of_order_is_decided_in_this_method": true, "net_moment_μB_per_formula_unit": 0.0, "dimensions_of_bonding": 3, "is_polar": false, "nearest_neighbours_Å": {"Mn–B": 2.15}, "neighbours": {"Mn1": "3 B (2 at 2.21 and 1 at 2.54 Å, the nearest two 86° apart) and 12 Mn at 2.65 to 3.00 Å", "Mn2": "3 B (2 at 2.15 and 1 at 2.37 Å) and 11 Mn at 2.47 to 3.00 Å", "B": "9 Mn at 2.15 to 2.54 Å"}, "lowest_mixture_of_other_formulas": [{"formula": "MnB", "space_group": "Pnma", "share_of_atoms": 0.5, "formation_energy_eV_per_atom": -0.468, "structure_is_from": "the Materials Project"}, {"formula": "Mn", "share_of_atoms": 0.5}], "energy_above_that_mixture_meV_per_atom": 18}, "structure": {"cell": {"a": 2.998, "b": 8.318, "c": 6.904}, "sites": [["Mn", "4c", 0, 0.0691, 0.25], ["Mn", "8f", 0, 0.3597, 0.0588], ["B", "4c", 0, 0.7635, 0.25]], "relaxed_in": "r²SCAN", "before_relaxation": {"source": "a calculated one from the Alexandria database", "space_group": "Cmcm", "cell": {"a": 2.722, "b": 8.265, "c": 6.626}, "sites": [["Mn", "4c", 0, 0.0675, 0.25], ["Mn", "8f", 0, 0.3647, 0.0497], ["B", "4c", 0, 0.7639, 0.25]]}}, "notes_on_the_results": {"notes": ["Another structure of this formula, one built by analogy in space group Pnma, is level with the crystal, and has nearly the same volume.", "The relaxed crystal is itself among the listed phases, one built by analogy with a form of Tc₃B.", "In its magnetic order, a distortion shifts atoms by up to 0.08 Å, which is averaged out in the structure that is given.", "It has no gap, as the valence and conduction bands overlap, by at least 0.50 eV."]}, "run_times": {"relaxation_and_ground_state": ["The learned potential PET-OMat, first guess at the structure, which DFT may not use (8 atoms): 11 s on 4 vCPUs (Intel Xeon).", "r²SCAN single point, 42 runs: from 7 s (8 atoms, 600 k-points, light settings) to 91 s (16 atoms, 320 k-points, spin-polarised, light settings) on 4 vCPUs, summing to 19 min.", "r²SCAN single point, 5 runs (spin-polarised): from 7 s (16 atoms, 320 k-points, light settings) to 17 s (8 atoms, 600 k-points, light settings) on 16 vCPUs, summing to 54 s.", "r²SCAN relaxation, 7 runs (8 atoms, spin-polarised): from 13 s (600 k-points, 2 steps) to 92 s (432 k-points, 11 steps) on 4 vCPUs, summing to 5.4 min.", "r²SCAN relaxation (16 atoms, 280 k-points, spin-polarised, 9 steps): 5 s on one H100 GPU.", "r²SCAN relaxation (8 atoms, 432 k-points, spin-polarised, 6 steps): 12 s on 16 vCPUs (Intel Xeon).", "r²SCAN single point, with its SCF unconverged (8 atoms, 600 k-points, spin-polarised, light settings): 11 min on 4 vCPUs (Intel Xeon).", "r²SCAN single point (8 atoms, 600 k-points, spin-polarised, light settings): 76 s on 16 vCPUs (AMD EPYC).", "r²SCAN single point (8 atoms, 576 k-points, spin-polarised, light settings): 27 s on one H100 GPU.", "r²SCAN single point (8 atoms, 576 k-points, spin-polarised, light settings): 4.0 min on 4 vCPUs (Intel Xeon 6975P-C).", "r²SCAN single point with band energies (16 atoms, 528 k-points, bands at 344 k-points, spin-polarised): 4 s on one H100 GPU.", "r²SCAN single point with band energies, 2 runs (16 atoms, 528 k-points, bands at 24 k-points, spin-polarised): 34 to 90 s each on 4 vCPUs.", "Together these used 3.4 vCPU-hours and 36 s of an H100."]}}